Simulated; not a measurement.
{"formula": "PtAl", "space_group": "P2_13", "property": "relaxed structure and ground state", "method": {"name": "OFR2", "program": "VASP 6.6.1", "in_general": "The crystal is relaxed with density functional theory in VASP, a plane-wave PAW code, using OFR2, a meta-GGA functional that takes the density's Laplacian in place of the orbitals' kinetic energy, with spin. DFT starts from a learned potential's guess (PET-MAD or PET-OMat) where that lies near the starting structure, and from the starting structure too where the guess goes far. A few collinear magnetic orders are tried wherever a moment survives, and the relaxation keeps the starting symmetry unless such an order lowers it. All this is at 0 K, for perfectly ordered crystals, without zero-point energy, spin–orbit coupling, a Hubbard U or long-range dispersion forces. VASP gives the energies, forces and stresses, and our own optimiser moves the atoms and the cell, with the stress corrected for the finite cutoff. In our tests 14 of 17 magnets with up to four atoms gave a result, for 4 to 38 core-hours each, and most larger ones hadn't after three hours on 16 CPUs. Its stress missed its energy's slope by enough to move the volumes of elemental H, Mn and Fe by 4 to 5%, and its forces on Zr were noisy by up to 0.08 eV/Å. Two elements that it doesn't take here converged in it to energies that seem too low by over 0.1 eV per atom, and a compound could do the same.", "caveats": ["In our tests this functional took one or more elements, which it isn't run on, to energies that seem too low by over 0.1 eV per atom. A compound could do the same."]}, "structure": {"cell": {"a": 4.867}, "sites": [["Pt", "4a", 0.0937, 0.0937, 0.0937], ["Al", "4a", 0.406, 0.406, 0.406]], "relaxed_in": "OFR2", "starting_structure": "a calculated one from the Materials Project", "before_relaxation": {"space_group": "P2_13", "cell": {"a": 4.879}, "sites": [["Pt", "4a", 0.0949, 0.0949, 0.0949], ["Al", "4a", 0.406, 0.406, 0.406]]}}, "values": {"volume_Å3_per_atom": 14.41, "density_g_per_cm3": 12.8, "formation_energy_eV_per_atom": -1.045, "band_gap_eV": 0.0, "magnetic_order": "none"}, "notes_on_the_results": {"notes": ["Relaxed PtAl: space group P2_13, 8 atoms in the primitive cell, 14.41 Å³ per atom, 12.80 g/cm³", "Neighbours: Pt has 7 Al (6 at 2.60 and 1 at 2.63 Å) and 6 Pt at 3.01 Å. Al has 7 Pt (6 at 2.60 and 1 at 2.63 Å) and 6 Al at 3.01 Å.", "Formation energy: −1.045 eV per atom, from fcc Pt (space group Fm-3m) and fcc Al (space group Fm-3m).", "Magnetism: no moments. No lower state came from starting with parallel spins.", "Band gap (OFR2): none, so it is a metal. Its electrons could fill whole bands, but these overlap the next by at least 1.21 eV. The density of states at the Fermi level, averaged over about 0.1 eV, is 0.16 per eV per atom."]}, "run_times": {"this_calculation": ["VASP, OFR2 single point, 4 runs (8 atoms): from 64 s (250 k-points, light settings) to 2.6 min (250 k-points, spin-polarised, light settings) on 4 vCPUs, summing to 7.2 min.", "The learned potential PET-OMat, finite-difference Hessian to precondition DFT's relaxation (8 atoms): 9 s on 4 vCPUs (AMD EPYC).", "VASP, OFR2 relaxation (8 atoms, 250 k-points, 3 steps): 2.4 min on 16 vCPUs (AMD EPYC).", "VASP, OFR2 single point with band energies (8 atoms, 432 k-points, bands at 69 k-points): 95 s on 16 vCPUs (Intel Xeon).", "Together these used 94 vCPU-minutes."]}}